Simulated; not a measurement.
{"formula": "ZrTi2C3", "space_group": "P-3m1", "property": "optical response and colour of a metal", "method": {"name": "r²SCAN", "program": "dft", "known_error": "In our tests on 21 metals, its reflectance near 633 nm missed the measured one by 4 percentage points in the median, but by 19 to 28 in copper, TiN and AuAl₂, and in an earlier test by 38 in VN."}, "notes": ["The spectrum is that of independent particles, without local fields or spin–orbit coupling. The free electrons' damping isn't calculated, but taken as 0.1 eV. The transitions between bands are smeared by 0.1 eV, and their lifetimes, which would smooth peaks and dips, are left out.", "A reflectance is a flat surface's at normal incidence, and the colour is that of its mirror reflection in daylight. They and ε are means over polarisations. The film is free-standing and has that mean ε, and the sunlight is AM1.5G. The sphere is far smaller than the wavelength, and a value for a range is a mean over photon energy. The dip is the lowest clear local minimum from 390 to 750 nm, and its place is only rough.", "The lowest plasmon is taken as the first energy at which ε₁ rises through zero with an ε₂ under 2, or under 5 if that zero is sharp. The strongest peak of energy loss can lie far higher. Over 8 eV ε₁ often grazes zero, so the plasmon can be many eV wide, and another zero could have counted. Its energy hasn't been tested against measurement."], "values": {"unscreened_plasma_energy_of_free_electrons_eV": 3.66, "least_unscreened_plasma_energy_over_polarisations_eV": 3.6, "polarisation_of_plasmon_and_onset": "none, as they are those of the mean ε", "lowest_plasmon_eV": 22.15, "interband_onset_eV": null, "reflectance_percent": {"450 nm": 43, "550 nm": 45, "633 nm": 46, "650 nm": 47}, "permittivity_at_633_nm": {"ε1": 5.0, "ε2": 16}, "dip_in_reflectance": {"wavelength_nm": 440, "reflectance_percent": 43}, "interband_ε2": {"0.5 eV": 33, "0.75 eV": 33, "1 eV": 26, "1.25 eV": 21, "1.5 eV": 19, "2 eV": 15, "3 eV": 15, "5 eV": 11}, "colour_CIELAB": {"L*": 73, "a*": 0, "b*": 2, "C*": 2}, "sunlight_absorbed_by_an_opaque_piece_percent": 50, "daylight_through_a_10_nm_film_percent": 28, "width_of_hyperbolic_range_eV": 0.0, "absorption_of_a_small_sphere_in_water_um2_per_um3": {"400 to 700 nm": 13, "700 to 1350 nm": 6.0}, "mean_interband_ε2_from_800_to_2500_nm": 26}, "structure": {"cell": {"a": 3.162, "c": 7.71}, "sites": [["Zr", "1a", 0, 0, 0], ["Ti", "2d", "1/3", "2/3", 0.3407], ["C", "1b", 0, 0, 0.5], ["C", "2d", "1/3", "2/3", 0.8186]], "relaxed_in": "r²SCAN", "starting_structure": "a calculated one from the Open Quantum Materials Database"}, "ground_state": {"method": "r²SCAN", "program": "dft", "energy_above_hull_meV_per_atom": 61, "magnetic_order": "none"}, "notes_on_the_results": {"notes": ["The free electrons' plasma energy is 3.66 eV (3.6 across c and 3.8 along c). The mean ε₁ first rises through zero at 0.87 eV, but with an ε₂ of 31 that is too damped to count as a plasmon. The lowest zero that is sharp, or has little loss, is the plasmon at 22.15 eV.", "Up to 8 eV, the mean ε₂ of the transitions between bands has a local peak of 34 at 0.6 eV. It is already over 1 at 0.3 eV, the lowest energy that is looked at, so no onset is given. A clear window, in which it stays under 1 just above the plasmon, is looked for only where the plasmon lies under 5 eV.", "The absorption of a small sphere of it in water has no strong, clear peak between 0.5 and 5 eV, but rises to 43 μm² per μm³ by 5 eV. The sphere's plasmon needs ε₁ near −3.5 and a small ε₂.", "From 0.71 eV to 1.00 eV, ε₁ is negative for one polarisation and positive for another, and that is the widest of several such stretches. But to count as hyperbolic it has to be larger in size than ε₂ in both, and no such range is 0.05 eV wide. Within that stretch it comes nearest at 0.92 eV, where ε is 1.2 + 30i across c and −1.1 + 28i along c."]}, "run_times": {"this_property": ["r²SCAN single point with independent-particle optics (6 atoms, 1,125 k-points, 38 empty bands): 8.6 min on 4 vCPUs (AMD EPYC)."]}}